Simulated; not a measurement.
{"series": "Core levels after adsorption of PhSH on Ru(0001)", "what_changes": "how the surface is ended", "about": "These values are gathered from the members' own records, and the series may have further members that aren't given here. A pair of members is compared in the methods that have both. The methods disagree on it if two put it in opposite orders, each by more than any stated margin, and it's otherwise too close to tell if one is within that margin. Signs are counted likewise. A percentage is null where the mean size is within the margin. Agreement between methods doesn't show that they're right.", "quantities": [{"quantity": "S 2p3/2 binding energy from the Fermi level, in eV", "methods_and_checks": ["Plane-wave PAW DFT in VASP 6.6.1, as the difference of total energies with and without a core hole, corrected on a surface for the hole's periodic images. Each functional takes the same structure, which r²SCAN+rVV10 in our DFT code relaxed, mostly from a learned potential's proposal. Each element's binding energies are tied to one measured line, so the functionals' agreement on their size shows little, and it's their changes between members that test them. The runs have a frozen core, and on our test molecules r²SCAN's 2p shifts of Al, Si, P and S were on average 6 to 7% larger than all-electron PySCF's, by up to 0.6 eV, and some metals' were off by as large a share or more. A small shift whose initial- and final-state parts nearly cancel can be off by a larger one. A member with unlike atoms of an element gives the sort that its note names. Unless the quantity names an element, that atom can be of another element from one member to the next, as the one that binds comes first. Outside metals each face has its own zero, its vacuum level, so a change of binding energy between faces includes that of their potentials, and spectra wouldn't show it as it stands. Members can differ in their site and coverage, and their own records have the known errors."], "members": [{"member": "bare Ru(0001)", "note": "2p3/2 of S in PhSH, bonded to H and C, and to 2 Ru of the surface; its sort is unchecked against measurements", "r²SCAN": 164.17, "RPBE": 164.12, "PBEsol": 164.15}, {"member": "Ru(0001), with a full layer of H in fcc hollows", "note": "2p3/2 of S in PhSH (which has no bond to the surface), bonded to H and C; its own record has a doubt; its sort is unchecked against measurements", "r²SCAN": 163.33, "RPBE": 163.33, "PBEsol": 163.31}, {"member": "Ru(0001), with a quarter layer of O in hcp hollows (2×2)", "note": "2p3/2 of S in PhSH, bonded to H and C, and to Ru of the surface; its sort is unchecked against measurements", "r²SCAN": 163.54, "RPBE": 163.55, "PBEsol": 163.51}], "agreement": {"margin": 0.1, "all methods": {"on_each_member's_sign": {"agree": 3, "disagree": 0}, "on_each_pair's_order": {"agree": 3, "disagree": 0}}, "RPBE against r²SCAN": {"on_each_member's_sign": {"agree": 3, "disagree": 0}, "on_each_pair's_order": {"agree": 3, "disagree": 0}, "mean_difference": -0.0133, "mean_absolute_difference_as_percent_of_the_mean_size": 0.0, "mean_absolute_difference_in_changes_between_members_as_percent_of_their_mean_size": 7.1}, "PBEsol against r²SCAN": {"on_each_member's_sign": {"agree": 3, "disagree": 0}, "on_each_pair's_order": {"agree": 3, "disagree": 0}, "mean_difference": -0.0233, "mean_absolute_difference_as_percent_of_the_mean_size": 0.0, "mean_absolute_difference_in_changes_between_members_as_percent_of_their_mean_size": 1.2}}}, {"quantity": "shift from free PhSH's S bonded to H and C, in eV", "methods_and_checks": ["Plane-wave PAW DFT in VASP 6.6.1, as the difference of total energies with and without a core hole, corrected on a surface for the hole's periodic images. Each functional takes the same structure, which r²SCAN+rVV10 in our DFT code relaxed, mostly from a learned potential's proposal. Each element's binding energies are tied to one measured line, so the functionals' agreement on their size shows little, and it's their changes between members that test them. The runs have a frozen core, and on our test molecules r²SCAN's 2p shifts of Al, Si, P and S were on average 6 to 7% larger than all-electron PySCF's, by up to 0.6 eV, and some metals' were off by as large a share or more. A small shift whose initial- and final-state parts nearly cancel can be off by a larger one. A member with unlike atoms of an element gives the sort that its note names. Unless the quantity names an element, that atom can be of another element from one member to the next, as the one that binds comes first. Outside metals each face has its own zero, its vacuum level, so a change of binding energy between faces includes that of their potentials, and spectra wouldn't show it as it stands. Members can differ in their site and coverage, and their own records have the known errors."], "members": [{"member": "bare Ru(0001)", "note": "2p3/2 of S in PhSH, bonded to H and C, and to 2 Ru of the surface; counted from free PhSH's S bonded to H and C; its sort is unchecked against measurements", "r²SCAN": -0.19, "RPBE": -0.36, "PBEsol": -0.11}, {"member": "Ru(0001), with a full layer of H in fcc hollows", "note": "2p3/2 of S in PhSH (which has no bond to the surface), bonded to H and C; counted from free PhSH's S bonded to H and C; its own record has a doubt; its sort is unchecked against measurements", "r²SCAN": -1.07, "RPBE": -1.18, "PBEsol": -1.1}, {"member": "Ru(0001), with a quarter layer of O in hcp hollows (2×2)", "note": "2p3/2 of S in PhSH, bonded to H and C, and to Ru of the surface; counted from free PhSH's S bonded to H and C; its sort is unchecked against measurements", "r²SCAN": -0.66, "RPBE": -0.78, "PBEsol": -0.62}], "agreement": {"margin": 0.1, "all methods": {"on_each_member's_sign": {"agree": 3, "disagree": 0}, "on_each_pair's_order": {"agree": 3, "disagree": 0}}, "RPBE against r²SCAN": {"on_each_member's_sign": {"agree": 3, "disagree": 0}, "on_each_pair's_order": {"agree": 3, "disagree": 0}, "mean_difference": -0.133, "mean_absolute_difference_as_percent_of_the_mean_size": 20.8, "mean_absolute_difference_in_changes_between_members_as_percent_of_their_mean_size": 6.8}, "PBEsol against r²SCAN": {"on_each_member's_sign": {"agree": 3, "disagree": 0}, "on_each_pair's_order": {"agree": 3, "disagree": 0}, "mean_difference": 0.03, "mean_absolute_difference_as_percent_of_the_mean_size": 7.8, "mean_absolute_difference_in_changes_between_members_as_percent_of_their_mean_size": 12.5}}}, {"quantity": "C 1s binding energy from the Fermi level, in eV", "methods_and_checks": ["Plane-wave PAW DFT in VASP 6.6.1, as the difference of total energies with and without a core hole, corrected on a surface for the hole's periodic images. Each functional takes the same structure, which r²SCAN+rVV10 in our DFT code relaxed, mostly from a learned potential's proposal. Each element's binding energies are tied to one measured line, so the functionals' agreement on their size shows little, and it's their changes between members that test them. The runs have a frozen core, and on our test molecules r²SCAN's 2p shifts of Al, Si, P and S were on average 6 to 7% larger than all-electron PySCF's, by up to 0.6 eV, and some metals' were off by as large a share or more. A small shift whose initial- and final-state parts nearly cancel can be off by a larger one. A member with unlike atoms of an element gives the sort that its note names. Unless the quantity names an element, that atom can be of another element from one member to the next, as the one that binds comes first. Outside metals each face has its own zero, its vacuum level, so a change of binding energy between faces includes that of their potentials, and spectra wouldn't show it as it stands. Members can differ in their site and coverage, and their own records have the known errors."], "members": [{"member": "bare Ru(0001)", "note": "1s of C in PhSH, bonded to H and 2 C, and to Ru of the surface; the mean of 2 at 284.29 and 1 at 284.70 in r²SCAN; its sort is unchecked against measurements", "r²SCAN": 284.42, "RPBE": 284.42, "PBEsol": 284.51}, {"member": "Ru(0001), with a full layer of H in fcc hollows", "note": "1s of C in PhSH (which has no bond to the surface), bonded to 2 C and S; its own record has a doubt; its sort is unchecked against measurements", "r²SCAN": 285.08, "RPBE": 285.02, "PBEsol": 285.13}, {"member": "Ru(0001), with a quarter layer of O in hcp hollows (2×2)", "note": "1s of C in PhSH, bonded to 2 C and S; its sort is unchecked against measurements", "r²SCAN": 284.75, "RPBE": 284.71, "PBEsol": 284.78}]}, {"quantity": "shift from free PhSH's C bonded to H and 2 C, in eV", "methods_and_checks": ["Plane-wave PAW DFT in VASP 6.6.1, as the difference of total energies with and without a core hole, corrected on a surface for the hole's periodic images. Each functional takes the same structure, which r²SCAN+rVV10 in our DFT code relaxed, mostly from a learned potential's proposal. Each element's binding energies are tied to one measured line, so the functionals' agreement on their size shows little, and it's their changes between members that test them. The runs have a frozen core, and on our test molecules r²SCAN's 2p shifts of Al, Si, P and S were on average 6 to 7% larger than all-electron PySCF's, by up to 0.6 eV, and some metals' were off by as large a share or more. A small shift whose initial- and final-state parts nearly cancel can be off by a larger one. A member with unlike atoms of an element gives the sort that its note names. Unless the quantity names an element, that atom can be of another element from one member to the next, as the one that binds comes first. Outside metals each face has its own zero, its vacuum level, so a change of binding energy between faces includes that of their potentials, and spectra wouldn't show it as it stands. Members can differ in their site and coverage, and their own records have the known errors."], "members": [{"member": "bare Ru(0001)", "note": "1s of C in PhSH, bonded to H and 2 C, and to Ru of the surface; the mean of 2 at -1.03 and 1 at -0.53 in r²SCAN; counted from free PhSH's C bonded to H and 2 C (the mean of 2 such atoms, at 290.37 eV in r²SCAN) and free PhSH's C bonded to H and 2 C (the one at 290.28 eV in r²SCAN, 1.39 and 1.40 Å from its heavy neighbours); its sort is unchecked against measurements", "r²SCAN": -0.87, "RPBE": -0.94, "PBEsol": -0.72}, {"member": "Ru(0001), with a full layer of H in fcc hollows", "note": "1s of C in PhSH (which has no bond to the surface), bonded to H and 2 C; counted from free PhSH's C bonded to H and 2 C (the one at 290.36 eV in r²SCAN, 1.39 and 1.39 Å from its heavy neighbours); its own record has a doubt; its sort is unchecked against measurements. Of its like atoms that share a line, only the one with the hole gives the shift. They differ in the gas, so a step to another member can include a change of atom.", "r²SCAN": -1.1, "RPBE": -1.18, "PBEsol": -1.12}, {"member": "Ru(0001), with a quarter layer of O in hcp hollows (2×2)", "note": "1s of C in PhSH, bonded to H and 2 C; counted from free PhSH's C bonded to H and 2 C (the one at 290.37 eV in r²SCAN, 1.39 and 1.39 Å from its heavy neighbours); its sort is unchecked against measurements. Of its like atoms that share a line, only the one with the hole gives the shift. They differ in the gas, so a step to another member can include a change of atom.", "r²SCAN": -0.78, "RPBE": -0.89, "PBEsol": -0.77}], "agreement": {"margin": 0.1, "all methods": {"on_each_member's_sign": {"agree": 3, "disagree": 0}, "on_each_pair's_order": {"agree": 2, "disagree": 0, "too_close_to_tell": 1}}, "RPBE against r²SCAN": {"on_each_member's_sign": {"agree": 3, "disagree": 0}, "on_each_pair's_order": {"agree": 2, "disagree": 0, "too_close_to_tell": 1}, "mean_difference": -0.0867, "mean_absolute_difference_as_percent_of_the_mean_size": 9.5, "mean_absolute_difference_in_changes_between_members_as_percent_of_their_mean_size": 12.5}, "PBEsol against r²SCAN": {"on_each_member's_sign": {"agree": 3, "disagree": 0}, "on_each_pair's_order": {"agree": 2, "disagree": 0, "too_close_to_tell": 1}, "mean_difference": 0.0467, "mean_absolute_difference_as_percent_of_the_mean_size": 6.5, "mean_absolute_difference_in_changes_between_members_as_percent_of_their_mean_size": 53.1}}}, {"quantity": "shift from free PhSH's C bonded to 2 C and S, in eV", "methods_and_checks": ["Plane-wave PAW DFT in VASP 6.6.1, as the difference of total energies with and without a core hole, corrected on a surface for the hole's periodic images. Each functional takes the same structure, which r²SCAN+rVV10 in our DFT code relaxed, mostly from a learned potential's proposal. Each element's binding energies are tied to one measured line, so the functionals' agreement on their size shows little, and it's their changes between members that test them. The runs have a frozen core, and on our test molecules r²SCAN's 2p shifts of Al, Si, P and S were on average 6 to 7% larger than all-electron PySCF's, by up to 0.6 eV, and some metals' were off by as large a share or more. A small shift whose initial- and final-state parts nearly cancel can be off by a larger one. A member with unlike atoms of an element gives the sort that its note names. Unless the quantity names an element, that atom can be of another element from one member to the next, as the one that binds comes first. Outside metals each face has its own zero, its vacuum level, so a change of binding energy between faces includes that of their potentials, and spectra wouldn't show it as it stands. Members can differ in their site and coverage, and their own records have the known errors."], "members": [{"member": "bare Ru(0001)", "note": "1s of C in PhSH, bonded to 2 C and S, and to Ru of the surface; counted from free PhSH's C bonded to 2 C and S; its sort is unchecked against measurements", "r²SCAN": -1.08, "RPBE": -1.16, "PBEsol": -0.94}, {"member": "Ru(0001), with a full layer of H in fcc hollows", "note": "1s of C in PhSH (which has no bond to the surface), bonded to 2 C and S; counted from free PhSH's C bonded to 2 C and S; its own record has a doubt; its sort is unchecked against measurements", "r²SCAN": -1.07, "RPBE": -1.16, "PBEsol": -1.09}, {"member": "Ru(0001), with a quarter layer of O in hcp hollows (2×2)", "note": "1s of C in PhSH, bonded to 2 C and S; counted from free PhSH's C bonded to 2 C and S; its sort is unchecked against measurements", "r²SCAN": -1.19, "RPBE": -1.29, "PBEsol": -1.17}], "agreement": {"margin": 0.1, "all methods": {"on_each_member's_sign": {"agree": 3, "disagree": 0}, "on_each_pair's_order": {"agree": 1, "disagree": 0, "too_close_to_tell": 2}}, "RPBE against r²SCAN": {"on_each_member's_sign": {"agree": 3, "disagree": 0}, "on_each_pair's_order": {"agree": 2, "disagree": 0, "too_close_to_tell": 1}, "mean_difference": -0.09, "mean_absolute_difference_as_percent_of_the_mean_size": 8.1, "mean_absolute_difference_in_changes_between_members_as_percent_of_their_mean_size": null}, "PBEsol against r²SCAN": {"on_each_member's_sign": {"agree": 3, "disagree": 0}, "on_each_pair's_order": {"agree": 1, "disagree": 0, "too_close_to_tell": 2}, "mean_difference": 0.0467, "mean_absolute_difference_as_percent_of_the_mean_size": 5.4, "mean_absolute_difference_in_changes_between_members_as_percent_of_their_mean_size": null}}}, {"quantity": "shift from the substrate's own line, of a surface atom that the species has changed, in eV", "methods_and_checks": ["Plane-wave PAW DFT in VASP 6.6.1, as the difference of total energies with and without a core hole, corrected on a surface for the hole's periodic images. Each functional takes the same structure, which r²SCAN+rVV10 in our DFT code relaxed, mostly from a learned potential's proposal. Each element's binding energies are tied to one measured line, so the functionals' agreement on their size shows little, and it's their changes between members that test them. The runs have a frozen core, and on our test molecules r²SCAN's 2p shifts of Al, Si, P and S were on average 6 to 7% larger than all-electron PySCF's, by up to 0.6 eV, and some metals' were off by as large a share or more. A small shift whose initial- and final-state parts nearly cancel can be off by a larger one. A member with unlike atoms of an element gives the sort that its note names. Unless the quantity names an element, that atom can be of another element from one member to the next, as the one that binds comes first. Outside metals each face has its own zero, its vacuum level, so a change of binding energy between faces includes that of their potentials, and spectra wouldn't show it as it stands. Members can differ in their site and coverage, and their own records have the known errors."], "members": [{"member": "bare Ru(0001)", "note": "3d5/2 of surface Ru bonded to 9 Ru, and to C of the species; its sort is unchecked against measurements", "r²SCAN": -0.28, "RPBE": -0.25, "PBEsol": -0.23}, {"member": "Ru(0001), with a quarter layer of O in hcp hollows (2×2)", "note": "3d5/2 of surface Ru bonded to 9 Ru, and to S of the species; its sort is unchecked against measurements", "r²SCAN": -0.36, "RPBE": -0.33, "PBEsol": -0.31}], "agreement": {"margin": 0.1, "all methods": {"on_each_member's_sign": {"agree": 2, "disagree": 0}, "on_each_pair's_order": {"agree": 0, "disagree": 0, "too_close_to_tell": 1}}, "RPBE against r²SCAN": {"on_each_member's_sign": {"agree": 2, "disagree": 0}, "on_each_pair's_order": {"agree": 0, "disagree": 0, "too_close_to_tell": 1}, "mean_difference": 0.03, "mean_absolute_difference_as_percent_of_the_mean_size": 9.4, "mean_absolute_difference_in_changes_between_members_as_percent_of_their_mean_size": null}, "PBEsol against r²SCAN": {"on_each_member's_sign": {"agree": 2, "disagree": 0}, "on_each_pair's_order": {"agree": 0, "disagree": 0, "too_close_to_tell": 1}, "mean_difference": 0.05, "mean_absolute_difference_as_percent_of_the_mean_size": 15.6, "mean_absolute_difference_in_changes_between_members_as_percent_of_their_mean_size": null}}}]}